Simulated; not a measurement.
{"formula": "K2NaCrO4", "space_group": "I-4", "property": "magnetic ordering temperature, exchange couplings and magnons", "method": {"name": "r²SCAN+U (U = 1 eV on Cr) fit to collinear orders' energies, with a classical Monte Carlo", "program": "The DFT code and UppASD 6.0.2", "known_error": "On oxides and fluorides with a U it was mostly too low, and came within a quarter of the measured ordering temperature for 7 of 9 in our first test but only 1 of 11 in a second, where it gave 0.1 to 2 times the measured one, and it was far too high for a ferromagnetic iodide."}, "notes": ["These values belong to the calculated collinear order, which may well not be the real one, and another order would have others.", "The couplings are from the energies of collinear orders, with the relaxed crystal held. 16 runs were made, in cells of up to 32 atoms. The k-meshes have 32 to 90 points.", "The Curie–Weiss temperature is much rougher than an ordering temperature, and can have the wrong sign where couplings compete.", "A coupling's neighbours are the number of such pairs that an atom of its first site has, on average.", "With the same couplings, quantum spins S would have mean-field and Curie–Weiss temperatures (S + 1)/S times as large as these classical ones.", "With a U the couplings and magnons may still be too strong. Classical spins order too low, which can hide that in the temperature.", "The remaining notes are on the crystal's structure and ground state.", "r²SCAN+U can choose the wrong magnetic order, or give one to a crystal that really has none."], "caution": "Some of these results are doubtful; see the notes after them.", "structure": {"cell": {"a": 6.045, "c": 7.152}, "sites": [["K", "2a", 0, 0, 0], ["K", "2c", 0, 0.5, 0.25], ["Na", "2b", 0, 0, 0.5], ["Cr", "2d", 0, 0.5, 0.75], ["O", "8g", 0.1431, 0.3097, 0.6222]], "relaxed_in": "r²SCAN+U (U = 1 eV on Cr)", "starting_structure": "a calculated one from the Alexandria database"}, "values": {"neel_temperature_K": null, "mean_field_temperature_K": null, "curie_weiss_temperature_K": -4.2, "model_keeps_the_order": null, "magnon_bandwidth_meV": null, "mean_spins_with_what_they_induce_μB": {"Cr": 1.0}, "chief_couplings": [{"pair": "Cr–Cr", "distance_Å": 5.57, "neighbours": 8, "spins": "half opposed", "J_meV": -0.08}, {"pair": "Cr–Cr", "distance_Å": 6.05, "neighbours": 4, "spins": "opposed", "J_meV": -0.09}, {"pair": "Cr–Cr", "distance_Å": 8.55, "neighbours": 4, "spins": "parallel", "J_meV": -0.01}, {"pair": "Cr–Cr", "distance_Å": 9.36, "neighbours": 8, "spins": "opposed", "J_meV": 0.0}]}, "ground_state": {"method": "r²SCAN+U", "program": "dft", "energy_above_hull_meV_per_atom": 25, "magnetic_order": "antiferromagnetic", "kind_of_order_is_decided_in_this_method": false}, "notes_on_the_results": {"notes": ["They are fitted to E = −Σ J e·e over pairs of unit vectors, so a positive J favours parallel spins. There are 5 couplings, out to 9.4 Å, which take in those of longer bonds. Of the couplings, 1 is too small to tell from none, and taken as none. The fit misses the energies by 0.00 meV per spin, where those energies span 0.72 meV per spin.", "All of one atom's couplings add up to: Cr +0.34 meV. In such a sum each counts as positive where it favours this order. In the model, parallel spins lie 0.72 meV per spin above this order, with the structure held.", "Cooled in UppASD, the model ends in a spiral or canted state, under 0.01 meV per spin below this order. That gain is 1.8% of the cooled state's energy. In that state the Cr–Cr pairs at 5.57 Å that are parallel in this order have a mean cosine of −1.00, and the Cr–Cr pairs at 5.57 Å that are opposed in this order have a mean cosine of +0.62. The gain is under twice what the fit misses its own energies by, so it doesn't show which state is really lower.", "In a classical Monte Carlo (UppASD) the cooled state orders at 0.51 K, against 1.3 K in mean field. Since that state isn't the collinear order that was calculated, neither of its temperatures is given as a value.", "The remaining notes are on the crystal's structure and ground state.", "The magnetic order is undecided, since the lowest states are too close to rank with confidence.", "The gap depends on the order: in r²SCAN+U and on the same k-points, another state, with a net moment of 1.0 μB per formula unit, has a gap that is 0.16 eV narrower.", "In our tests on oxides of tetravalent or pentavalent Cr, so narrow a gap in r²SCAN with a U was typically a quarter of HSE06's. So it may be several times too narrow, though the only one that we could set against measurement was too wide."]}, "run_times": {"this_property": ["r²SCAN+U single point, 4 runs (16 atoms, 64 k-points, spin-polarised): 18 to 29 s each on 4 vCPUs, summing to 90 s.", "r²SCAN+U single point, 12 runs (spin-polarised): from 15 s to 57 s (both of those: 32 atoms, 32 k-points) on 16 vCPUs (Intel Xeon), summing to 6.6 min.", "UppASD, classical Heisenberg Monte Carlo temperature scan with the model's ground state (2 spins and 24 couplings per cell, supercells of some thousands of spins): 34 s on 16 vCPUs (AMD EPYC).", "Together these used 2.0 vCPU-hours."]}}